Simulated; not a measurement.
{"film": "amorphous In–Ga oxide (In:Ga = 1:1)", "defect": "two H in an oxygen vacancy", "method": "Plane-wave PAW DFT in VASP 6.6.1, with the potentials In_d, Ga_d_GW, Zn, O and H, at 450 eV, in a periodic amorphous cell of about 72 metal atoms, made self-consistent at the one k-point (¼, ¼, ¼). Each run begins with a rough one in PBEsol, which in a charged cell gives a BRMIX warning, as it starts from neutral atoms. Every run is a single point at a structure that r²SCAN relaxed in our DFT code, in a cell that a learned potential had quenched. A defect's structure is a minimum from a search about one site. It needn't be the lowest there, nor its charge the stable one. The cell has one defect for about 100 O, and a uniform background cancels any charge. Its O are matched to the perfect film's by the least movement, which also names any vacant site, and a distance from the defect is from the nearest of that site and its H. r²SCAN and LAK are meta-GGAs, and HSE06 is a screened hybrid. A shift is a core electron's binding energy, as XPS sees it, less its element's mean in the perfect cell. An initial-state shift has no hole, and is that of the depth of r²SCAN's 1s level, for the metals too. A shift with the hole comes from the cost in total energy of taking an electron from one atom's O 1s, In 3d, Ga 2p or Zn 2p shell and out of the cell, while the valence electrons relax, without spin, and the atoms and the other core electrons are held. That cost less the 1s level's depth is set against its mean over eight O, or two atoms of that metal, drawn at random from the perfect cell, and the difference is added to the initial-state shift. A defect's cell is aligned with the perfect one on the levels of the half of the atoms that lie furthest from the defect. The atoms described are any hydroxyl's O, the nearest metal to any H on metal and, where electrons are trapped, the nearby metal or pair of metals whose spheres gain most s electrons in r²SCAN. Beside an H, those must also match the metals that hold the electrons in our DFT code. If that leaves no O or no metal, the most changed one is added, which is that within 4 Å whose 1s level the defect moves most, up or down. In, Ga and Zn count as bonded to O within 2.65, 2.35 and 2.5 Å, and to H within 2.45, 2.2 and 2.25, and H to O within 1.3.", "film's_making": "The film is modelled by 8 cubic, periodic and stoichiometric cells of 180 atoms, with no surface and no hydrogen of their own. A learned potential cooled each from a melt, at 10 K/ps from 1,900 to 700 K, at no pressure. r²SCAN relaxed the cells to zero pressure, though a cube keeps a shear stress of about 1 GPa, and aged them: it put a vacancy (neutral, and +2) or a proton at each O, or a hydride beside each metal atom, relaxed, undid that and relaxed again, and kept any form that was over 0.04 eV lower with no O–O or metal–metal bond. A wider search can still find lower ones. A sputtered or ALD film isn't made so, and its structure may differ.", "known_errors": "An initial-state shift can have the wrong sign beside a defect: in our first 450 or so defects, r²SCAN's hole added 0.4 to 1.0 eV at a hydroxyl, and took 0.3 to 1.0 eV from a metal with trapped electrons, 0.2 ± 0.1 from a hydride's metal and 0.1 ± 0.2 from an O beside a vacancy. Beside a charged defect that was alone, with no free carriers, the shifts would be roughly 0.2 eV higher for each positive charge and lower for each negative one, which can be 100% of them, and that isn't added. The few drawn atoms leave the zero of the shifts with a hole unsure by about 0.04 eV, or 8% of a shift of 0.5 eV. In five defects' cells, a cutoff of 600 eV or four k-points moved r²SCAN's shifts by at most 0.01 eV, or 2% of their mean size. Between gases, such shifts were within about 5% of those of PySCF with all electrons, though each metal had only two or three gases. No larger cell was tried, and no second code has repeated a film.", "lab_check": "Against hydroxyls' measured O 1s shifts in eight crystalline hydroxides and oxyhydroxides, r²SCAN's were 14% (0.16 eV) off on average, mostly too small, which passes our bar of 25%. LAK's and HSE06's were 12% off. In amorphous InGaZnO₄, ZnGa₂O₄ and ZnAl₂O₄, seven separations of O 1s from a metal's line, less the same in that metal's own oxide, were 92% (0.23 eV) off in r²SCAN, which misses that bar, though the sources themselves scatter by 0.1 to 0.3 eV. The shifts of metal–metal bonds in GaSe and InSe had the right sign and were 33% too small, but are too few for a test. No shift at a vacancy or a hydride was checked.", "series": "XPS shifts: pairs of H in oxygen vacancies in amorphous In–Ga oxide (In:Ga = 1:1)", "cell": {"name": "cell 7, site 116", "atoms_with_no_defect": "In36 Ga36 O108", "side_Å": 13.26, "film's_density_g/cm³": 6.02}, "charge": "+2", "hydrogen_is": "one H on metal and a hydroxyl", "metals_about_the_vacant_site_in_the_perfect_film": "Ga3", "atoms_within_4_Å_of_the_defect_or_described_below,_by_their_numbers_in_this_cell,_xyz_in_Å": "the vacant site: 0.19 -0.44 -0.20; H 179: 0.00 0.00 0.00; H 180: 1.22 -1.97 3.46; O 124: 1.24 -1.84 2.47; Ga 60: 0.39 -0.39 1.64; O 158: 1.28 -2.56 5.09; Ga 68: -0.94 1.05 -1.03; O 151: 2.36 -0.59 0.48; O 141: 0.81 -2.16 -1.58; Ga 41: 2.15 -0.80 -1.48; O 149: -2.11 1.44 0.38; Ga 55: 2.83 -2.28 1.44; O 161: -1.32 -0.89 2.20; O 171: 3.91 -2.13 3.05; Ga 48: 0.50 -4.64 2.72; O 106: -1.73 0.00 -2.29; O 133: 0.61 1.15 2.60; O 90: 0.10 2.45 -1.57; In 19: 3.29 -3.57 4.79; O 162: 1.92 0.33 5.16; O 98: 2.25 -4.73 3.35; Ga 39: -2.73 0.01 1.35; Ga 56: 1.94 -1.21 6.32; Ga 54: -0.20 -3.52 5.71; O 95: 2.16 2.26 0.59; O 167: 1.47 -0.12 -3.12; In 15: -2.03 -2.09 -1.99; O 136: -2.98 -1.49 0.21; O 155: -0.61 -3.93 1.44; In 2: 4.11 -0.36 4.24; O 100: -0.99 0.05 5.08; O 99: -0.46 -4.80 4.33; Ga 37: 0.36 1.18 4.52; O 96: 2.10 -3.90 0.68; Ga 50: 0.87 2.85 1.84; O 168: 3.75 -1.75 5.87; In 26: 0.40 -3.95 -0.52; In 32: -2.21 -1.31 4.22; Ga 63: 3.41 0.98 1.03; O 107: 3.19 1.25 -1.95; O 153: -1.86 -2.69 5.78; O 86: 3.62 1.08 2.84; In 33: 2.21 3.01 -1.38; In 4: 0.74 -1.89 -3.88", "atoms": [{"line": "O 1s of atom 124", "is": "a hydroxyl's O", "neighbours_(and_how_many_O_each_metal_has)": "Ga at 1.87 Å (4 O), Ga at 1.94 Å (5 O); H at 0.997 Å", "from_the_defect_Å": 1.0, "in_the_perfect_film": "Ga at 1.85 Å (4 O), Ga at 1.89 Å (5 O), Ga at 2.05 Å (5 O)", "moved_from_there_Å": 0.4, "initial-state_shift_in_r²SCAN_eV": 0.92, "of_which_the_change_from_the_perfect_film_eV": 1.17, "shift_with_the_hole_eV": {"r²SCAN": 1.67, "LAK": 1.8, "HSE06": 1.68}}, {"line": "Ga 2p of atom 60", "is": "the nearest metal to an H on metal", "neighbours": "O at 1.83, 1.87, 1.87 and 2.29 Å; H at 1.73 Å; nearest metal Ga at 3.09 Å", "from_the_defect_Å": 1.73, "in_the_perfect_film": "O at 1.85, 1.88, 1.89 and 1.89 Å; nearest metal Ga at 2.96 Å", "moved_from_there_Å": 0.28, "initial-state_shift_in_r²SCAN_eV": 0.8, "of_which_the_change_from_the_perfect_film_eV": 0.73, "shift_with_the_hole_eV": {"r²SCAN": 0.66, "LAK": 0.68, "HSE06": 0.72}}], "other_atoms_within_4_Å": {"columns": "the atom (and its neighbours), its distance from the defect in Å, its initial-state shift in r²SCAN, and the change in that from the perfect film, in eV", "rows": ["O 158 (InGa2) 1.74 0.00 0.42", "Ga 68 (3 O and 1 H, was 4 O) 1.75 0.67 0.76", "O 151 (Ga4, was Ga3) 2.28 1.13 0.79", "O 141 (In2Ga) 2.29 -0.10 0.26", "Ga 41 (5 O) 2.36 0.20 0.22", "O 149 (InGa2) 2.58 0.63 0.13", "Ga 55 (5 O) 2.60 0.18 0.42", "O 161 (In2Ga2) 2.72 0.28 0.09", "O 171 (In3Ga) 2.72 0.21 0.17", "Ga 48 (4 O, was 5 O) 2.86 0.13 0.15", "O 106 (In2Ga) 2.87 0.20 0.27", "O 133 (Ga3) 2.91 0.48 -0.01", "O 90 (InGa2) 2.91 0.42 0.32", "In 19 (6 O) 2.94 -0.41 0.16", "O 162 (InGa3) 2.95 0.20 -0.21", "O 98 (InGa2) 2.95 -0.25 0.11", "Ga 39 (4 O) 3.05 0.52 0.05", "Ga 56 (5 O) 3.05 -0.02 0.08", "Ga 54 (4 O) 3.08 -0.30 0.09", "O 95 (InGa2) 3.18 0.11 0.00", "O 167 (InGa2) 3.19 -0.26 0.07", "In 15 (5 O) 3.29 0.12 -0.03", "O 136 (In3Ga) 3.33 0.75 0.11", "O 155 (In2Ga) 3.36 0.30 0.30", "In 2 (6 O) 3.40 -0.10 0.08", "O 100 (InGa2) 3.40 0.19 -0.07", "O 99 (Ga3) 3.40 0.27 0.07", "Ga 37 (4 O) 3.43 0.03 -0.17", "O 96 (In2Ga) 3.49 -0.02 0.30", "Ga 50 (4 O) 3.51 0.23 -0.09", "O 168 (In3Ga) 3.51 0.04 0.13", "In 26 (5 O) 3.53 0.09 0.16", "In 32 (5 O) 3.58 -0.05 0.05", "Ga 63 (4 O) 3.70 0.39 0.25", "O 107 (In2Ga2, was In2Ga) 3.86 -0.16 0.34", "O 153 (In2Ga) 3.92 -0.22 0.02", "O 86 (In2Ga) 3.93 -0.02 -0.05", "In 33 (6 O) 3.98 -0.10 0.18", "In 4 (5 O) 3.99 -0.13 0.03"]}, "initial-state_shifts_in_r²SCAN_of_the_cell's_106_O_other_than_a_hydroxyl's": {"mean_change_from_the_perfect_film_of_the_22_within_4_Å_eV": 0.16, "greatest_eV": {"here": 1.13, "at_the_same_sites_in_the_perfect_film": 1.08}, "number_over_+0.8_eV": {"here": 2, "at_the_same_sites_in_the_perfect_film": 2}}, "rough_addition_to_the_shifts_beside_the_defect_if_it_were_alone,_with_no_background_or_free_carriers,_as_a_point_charge_in_the_film's_calculated_static_permittivity_eV": 0.4, "mean_seconds_for_one_hole_on_16_vCPUs,_with_the_last_two_starting_from_r²SCAN's_orbitals": {"the start in PBEsol": 263, "r²SCAN": 382, "LAK": 503, "HSE06": 2318}, "run_times": ["r²SCAN ground state, with core levels and field gradients, in VASP, 2 runs (180 to 181 atoms): 521 to 663 s each on 16 vCPUs (AMD EPYC).", "single points with a core hole in r²SCAN, then LAK, then HSE06, in VASP, 2 runs (181 atoms): 2,927 to 4,010 s each on 16 vCPUs (AMD EPYC).", "LAK ground state, with core levels and field gradients, in VASP (181 atoms): 572 s on 16 vCPUs (Intel Xeon).", "HSE06 ground state, with core levels and field gradients, in VASP (181 atoms): 3,322 s on 16 vCPUs (Intel Xeon)."]}